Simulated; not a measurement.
{"formula": "RePCl9", "space_group": "P-1", "property": "altermagnetism and spin splitting", "method": {"name": "r²SCAN+rVV10", "program": "dft", "known_error": "Its classing of a given order agreed with a second analysis for all 137 antiferromagnets in our tests, so it is as sure as the calculated order and structure."}, "notes": ["The values leave out spin–orbit coupling.", "The remaining notes are on the crystal's structure and ground state.", "Without a U, the gap in r²SCAN+rVV10 of a compound with moments on an open d shell can be several times too narrow.", "With spin–orbit coupling a gap in r²SCAN+rVV10 is usually too narrow, so it needn't be nearer the real one than the gap without.", "The magnetic orders were compared without spin–orbit coupling, which is strong on Re, and can change which is lowest.", "r²SCAN+rVV10 can choose the wrong magnetic order, or give one to a crystal that really has none."], "caution": "The crystal's structure or ground state is in some doubt; see the notes after the results.", "structure": {"cell": {"a": 6.78, "b": 8.893, "c": 9.302, "alpha": 100.25, "beta": 95.46, "gamma": 96.22}, "sites": [["Re", "2i", 0.1135, 0.1285, 0.1731], ["P", "2i", 0.4517, 0.3149, 0.7212], ["Cl", "2i", 0.0168, 0.7438, 0.6251], ["Cl", "2i", 0.084, 0.3393, 0.0579], ["Cl", "2i", 0.1287, 0.9126, 0.2844], ["Cl", "2i", 0.2199, 0.9853, 0.9489], ["Cl", "2i", 0.2381, 0.4463, 0.7303], ["Cl", "2i", 0.337, 0.5947, 0.3779], ["Cl", "2i", 0.3458, 0.1111, 0.6115], ["Cl", "2i", 0.4431, 0.2153, 0.2601], ["Cl", "2i", 0.4406, 0.6946, 0.0798]], "relaxed_in": "r²SCAN+rVV10", "starting_structure": "a measured one from the Crystallography Open Database"}, "values": {"is_altermagnet": false, "largest_spin_moment_within_a_sphere_μB": 1.73}, "ground_state": {"method": "r²SCAN+rVV10", "program": "dft", "energy_above_hull_meV_per_atom": 0, "magnetic_order": "antiferromagnetic"}, "notes_on_the_results": {"notes": ["In the calculated order, spins are parallel out to 3.69 Å, and opposed in all of the Re–Re pairs at 6.78 Å and in all at 6.80 Å. The real crystal's pattern can be another.", "It isn't an altermagnet, since a translation takes one spin's atoms to the other's, which makes the two spins' bands the same at every k-point. None of the orders that were searched is one.", "The remaining notes are on the crystal's structure and ground state.", "The ground state's band edges weren't searched for again with spin–orbit coupling, so its gap with that may be too wide."]}}